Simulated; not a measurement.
{"formula": "Ca8InGa2", "space_group": "C2/m", "property": "magnetic moments under pressure", "method": {"name": "r²SCAN, from cells of slightly less and more volume with the shape and atoms relaxed, at 0 K", "program": "dft", "known_error": "In our tests of r²SCAN on three strongly magnetic metals, the net moment's fall with pressure was within 12% of the measured one in two of them, but three times too small in YFe₂, and in 29 crystals whose d ln m/d ln V was 1 or more, another meta-GGA found no magnetic order in half, and typically differed by a factor of two in the rest."}, "caution": "The crystal's structure or ground state is in some doubt; see the notes after the results.", "values": {"log_moment_slope_with_log_volume": 1.61, "hydrostatic_bulk_modulus_GPa": 26.8}, "structure": {"cell": {"a": 18.627, "b": 5.333, "c": 7.532, "beta": 111.07}, "sites": [["Ca", "4i", 0.0997, 0, 0.4593], ["Ca", "4i", 0.1726, 0, 0.9598], ["Ca", "4i", 0.3033, 0, 0.6964], ["Ca", "4i", 0.4701, 0, 0.2176], ["In", "2a", 0, 0, 0], ["Ga", "4i", 0.3205, 0, 0.3082]], "relaxed_in": "r²SCAN", "starting_structure": "a calculated one from the Alexandria database"}, "ground_state": {"method": "r²SCAN", "program": "dft", "energy_above_hull_meV_per_atom": 8, "magnetic_order": "ferromagnetic", "kind_of_order_is_decided_in_this_method": false}, "notes_on_the_results": {"notes": ["With 2% less and more volume (steps of 0.02 in ln V), and the shape and atoms relaxed, in the same magnetic order, the pressure changes by +0.56 and −0.51 GPa, which is a bulk modulus of 26.8 GPa. Each 1% of volume changes a by 0.42%, b by 0.27% and c by 0.26%, and the angles too.", "The integral of the spin density's size, which is 0.13 μB per atom, changes by −3.14% when squeezed and by +3.31% when stretched, so d ln m/d ln V is 1.61. The net moment changes by −0.003 and +0.002 μB per formula unit.", "The remaining notes are on the crystal's structure and ground state.", "The magnetic order is undecided, since no order with opposed spins was tried. DFT often gives a metal weak moments that the real one lacks, so this one's may not be real."]}, "run_times": {"this_property": ["r²SCAN relaxation in a fixed cell, 9 runs (11 atoms, 315 k-points, spin-polarised): from 51 s (1 step) to 1.9 min (3 steps) on 16 vCPUs (AMD EPYC), summing to 13 min."]}}